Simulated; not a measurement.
{"formula": "Cs2Li2GeO4", "space_group": "P-1", "property": "lattice thermal conductivity", "of": {"temperature_K": 600}, "method": {"name": "the phonons' Boltzmann equation with three-phonon, four-phonon and isotope scattering, and wave-like tunnelling between branches, on forces from r²SCAN", "program": "The DFT code, phono3py 4.13 and FourPhonon 1.3, with our own scripts for the force constants", "known_error": "In our tests near 300 K, some in PBEsol, crystals that were too anharmonic for this method or had imaginary modes came out at 0.3 to 4 times the measured value."}, "notes": ["An element's sites are numbered in the order in which the structure lists them.", "Wavevectors q are in the reciprocal axes of the conventional cell.", "The remaining notes are on the crystal's structure and ground state.", "The gap in r²SCAN is typically 20 to 30% too narrow, by our tests."], "caution": "Some of these results are doubtful; see the notes after them.", "structure": {"cell": {"a": 5.678, "b": 5.825, "c": 9.434, "alpha": 84.25, "beta": 76.22, "gamma": 86.99}, "sites": [["Cs", "2i", 0.0174, 0.1487, 0.2875], ["Cs", "2i", 0.2859, 0.7306, 0.016], ["Li", "2i", 0.1946, 0.5866, 0.4215], ["Li", "2i", 0.4322, 0.1835, 0.4397], ["Ge", "2i", 0.3615, 0.3182, 0.7054], ["O", "2i", 0.1426, 0.3599, 0.5958], ["O", "2i", 0.2353, 0.2006, 0.8826], ["O", "2i", 0.4063, 0.8608, 0.3988], ["O", "2i", 0.4811, 0.4291, 0.2902]], "relaxed_in": "r²SCAN", "starting_structure": "a measured one from the Crystallography Open Database"}, "values": {"conductivity_W_per_m_K": null}, "ground_state": {"method": "r²SCAN", "program": "dft", "energy_above_hull_meV_per_atom": 0, "magnetic_order": "none"}, "notes_on_the_results": {"notes": ["The conductivity isn't settled, since at 600 K the calculated widths of its phonons are on average 10.3% of their frequencies, and we trust this perturbation theory only up to 8%. The fitted force constants give no imaginary phonon.", "The solution itself came to 0.75 W/(m K), as a mean over directions. That and the figures below may be far off, and count as no values. In our tests, crystals that were too anharmonic mostly came out at 0.4 to 0.9 times their measured conductivities, but CuI at 4 times. The force constants were fitted to the forces in 142 randomly displaced supercells, with Born charges found by perturbation theory with r²SCAN.", "By direction, the solution came to 0.85 W/(m K) along a, 0.80 along b and 0.61 along c, and its principal values are 0.58, 0.81 and 0.86. The lowest lies 16° from the normal to a and b.", "The heat capacity is 2.31 MJ/(m³ K). In displacements as large as classical thermal motion's, the cubic forces are 28% of the harmonic ones. The strongest bonds set that figure, which says little of a loosely held atom. Over all the modes, most of which carry little heat, the phonons' widths are on average 10.3% of their frequencies. Four-phonon collisions make 20% of the scattering of those that carry the heat.", "Half of the heat is carried by phonons below 34 cm⁻¹, and nine tenths below 347, in a spectrum that reaches 771 and whose widest gap runs from 585 to 630. Half is carried by free paths of over 5.8 nm, in modes that hold 0.48% of the heat capacity. Half is carried by phonons that are faster than 1.9 km/s, and half by those that live longer than 3.2 ps. These medians follow whichever modes still carry the heat, so more scattering can raise them.", "By frequency, in steps of 100 cm⁻¹ from zero, the shares of the heat are 79, 8, 2, 3, 2 and 1%, with 5% above 600. By branch, counted from the lowest at each wavevector, the first 6 carry 22, 20, 21, 2, 1 and 2%, and the other 48 together 32%.", "These are the 8 modes with the largest shares of the heat on this mesh of 405 wavevectors, each with its number of equivalent wavevectors, its frequency, speed and lifetime, and their joint share: branch 1 at q = (0, 0, 1/5), ×2, 13 cm⁻¹, 2.6 km/s, 17 ps, 4.3%; branch 3 at q = (1/9, 0, 0), ×2, 29 cm⁻¹, 4.0 km/s, 8.0 ps, 4.2%; branch 3 at q = (0, 1/9, 0), ×2, 27 cm⁻¹, 3.9 km/s, 8.2 ps, 3.8%; branch 3 at q = (0, 0, 1/5), ×2, 21 cm⁻¹, 3.2 km/s, 8.5 ps, 3.0%; branch 2 at q = (1/9, 0, 0), ×2, 15 cm⁻¹, 2.2 km/s, 16 ps, 2.5%; branch 1 at q = (1/9, 0, 0), ×2, 13 cm⁻¹, 2.1 km/s, 14 ps, 1.9%; branch 1 at q = (0, 1/9, 0), ×2, 14 cm⁻¹, 2.2 km/s, 13 ps, 1.8%; branch 3 at q = (1/9, 1/9, 0), ×2, 35 cm⁻¹, 3.4 km/s, 5.7 ps, 1.8%. The modes nearest Γ also stand for the longer waves that the mesh misses, so their shares, and those of the lowest frequencies, depend on the mesh. The four-phonon rates are sampled at random, so the lifetime and share of a mode that is scattered mostly that way can be far off.", "It would be 15% higher without four-phonon scattering, the same with one isotope of each element, and the same by relaxation times, which treat every collision as resisting the flow. Tunnelling between modes gives 50% of it, or 0.38 W/(m K), which is left out of the shares of the heat above. Our own correction for the longest sound waves, which phono3py's mesh samples poorly, gives 9% of the conductivity. In grains of 100 nm, whose walls scatter every phonon, it is 0.71 W/(m K), or 95% as much. That includes 0.38 W/(m K) of tunnelling, which was calculated again with the walls' scattering added to the modes' widths. Of the heat in those grains, tunnelling aside, half is carried below 36 cm⁻¹ and nine tenths below 378, and the lowest three branches carry 59%. With tunnelling, the conductivity within such a grain is 0.79 W/(m K) along a, 0.75 along b and 0.58 along c. Tunnelling isn't calculated again for the mean values without four-phonon scattering and with one isotope of each element, but is held at 0.38 W/(m K).", "By the fitted force constants, the lowest optical mode at Γ is 48 cm⁻¹, with 92% of its kinetic energy on Cs (65% on Cs2 and 27% on Cs1); and the lowest mode of the waves that double the cell, at q = (1/2, 1/2, 0), is 21 cm⁻¹, with 86% of its kinetic energy on Cs (84% on Cs2). Under 40 cm⁻¹ the fit can be off by tens of cm⁻¹, and can hide a weak instability. A mode can be low because its atoms are heavy, so these shares needn't show which atom is held most loosely.", "At 600 K its phonons are strongly damped. Heat then also shifts their frequencies, which is left out, and can change the value by a third or more.", "A separate calculation of its harmonic spectrum, by frozen waves, found no imaginary mode at its own wavevectors."]}, "run_times": {"this_property": ["Drawing of randomly displaced supercells: 2 s on 4 vCPUs (AMD EPYC).", "r²SCAN single point, 22 runs (54 atoms): from 12 s (3 k-points) to 19 s (4 k-points) on 4 vCPUs (AMD EPYC), summing to 5.7 min.", "r²SCAN single point, 124 runs: from 7 s (54 atoms, 6 k-points) to 20 s (90 atoms, 6 k-points) on 16 vCPUs (AMD EPYC), summing to 24 min.", "r²SCAN DFPT permittivity and Born charges with their ground state (18 atoms, 32 k-points, further k-points of its own for the field's response): 18 s on 16 vCPUs (AMD EPYC).", "phono3py and FourPhonon, phonon Boltzmann transport with three-phonon scattering and randomly sampled four-phonon processes, after a fit of force constants to given forces (18 atoms, 405 three-phonon q-points): 11 min on 16 vCPUs (AMD EPYC).", "Together these used 9.8 vCPU-hours."]}}